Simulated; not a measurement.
{"formula": "Cs4MnSbCl12", "space_group": "P4/mmm", "property": "altermagnetism and spin splitting", "method": {"name": "r²SCAN+U+rVV10 (U = 1.7 eV on Mn)", "program": "dft", "known_error": "Its classing of a given order agreed with a second analysis for all 137 antiferromagnets in our tests, so it is as sure as the calculated order and structure."}, "notes": ["In the calculated order, spins are opposed in all of the Mn–Mn pairs at 7.32 Å and in none at 9.98 Å. The real crystal's pattern can be another.", "The values leave out spin–orbit coupling.", "The remaining notes are on the crystal's structure and ground state.", "In our tests on five chlorides and bromides, the gap in r²SCAN with a U was up to 1.5 eV too narrow.", "r²SCAN+U+rVV10 can choose the wrong magnetic order, or give one to a crystal that really has none."], "caution": "The crystal's structure or ground state is in some doubt; see the notes after the results.", "structure": {"cell": {"a": 7.315, "c": 9.98}, "sites": [["Cs", "4i", 0, 0.5, 0.2269], ["Mn", "1a", 0, 0, 0], ["Sb", "1d", 0.5, 0.5, 0.5], ["Cl", "2g", 0, 0, 0.2312], ["Cl", "2h", 0.5, 0.5, 0.2609], ["Cl", "4j", 0.238, 0.238, 0], ["Cl", "4k", 0.2669, 0.2669, 0.5]], "relaxed_in": "r²SCAN+U+rVV10 (U = 1.7 eV on Mn)", "starting_structure": "a guess, made by putting other elements into another crystal's structure, and relaxing or resizing it with learned potentials"}, "values": {"is_altermagnet": false, "largest_spin_moment_within_a_sphere_μB": 3.77}, "ground_state": {"method": "r²SCAN+U+rVV10", "program": "dft", "energy_above_hull_meV_per_atom": 0, "magnetic_order": "antiferromagnetic"}, "notes_on_the_results": {"notes": ["It isn't an altermagnet, since a translation takes one spin's atoms to the other's, which makes the two spins' bands the same at every k-point. None of the orders that were searched is one.", "The remaining notes are on the crystal's structure and ground state.", "The spins lie 7.3 Å or more apart and hardly couple, so they would be paramagnetic at all but the lowest temperatures.", "The ground state's band edges weren't searched for again with spin–orbit coupling, so its gap with that may be too wide."]}}